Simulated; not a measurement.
{"formula": "TlPb8O4Br9", "space_group": "P4/n", "property": "relaxed structure and formation energy", "method": {"name": "r²SCAN+rVV10", "program": "dft"}, "notes": ["A learned potential took the relaxation's first steps, and DFT finished it. No distortion of lower symmetry was looked for, except any that an order of spins or orbitals brings, so the crystal may be unstable against one.", "The values with spin–orbit coupling rest on a further run, with no atom moved. All the others leave it out. In our tests on four compounds of Pb, formation energies lay 0.12 eV per atom below measured enthalpies on average without the coupling, and 0.03 below with it.", "The hull is built from a list of measured and predicted phases of these elements, in the same method. Most of those were relaxed by a learned potential and then loosely by DFT, which in a few left the potential's cell as it was.", "Without spin–orbit coupling, which lowers free atoms of Tl, Pb, Bi and Po, the cohesive energy is too high.", "A label such as Pb1 counts that element's sites, in the structure's order.", "Our list of phases has no other structure of this formula, so none was compared.", "The gap in r²SCAN+rVV10 is typically 20 to 30% too narrow, by our tests.", "With spin–orbit coupling a gap in r²SCAN+rVV10 is usually too narrow, so it needn't be nearer the real one than the gap without."], "caution": "Some of these results are doubtful; see the notes after them.", "structure": {"origin_choice": 2, "cell": {"a": 12.287, "c": 8.18}, "sites": [["Tl", "2c", 0.25, 0.25, 0.3314], ["Pb", "8g", 0.017, 0.6693, 0.1737], ["Pb", "8g", 0.1098, 0.694, 0.6464], ["O", "8g", 0.1418, 0.7038, 0.3712], ["Br", "2a", 0.25, 0.75, 0], ["Br", "8g", 0.0402, 0.1308, 0.1156], ["Br", "8g", 0.0685, 0.1301, 0.5922]], "relaxed_in": "r²SCAN+rVV10", "before_relaxation": {"source": "a calculated one from the Materials Project", "space_group": "P4/n", "origin_choice": 2, "cell": {"a": 12.601, "c": 8.405}, "sites": [["Tl", "2c", 0.25, 0.25, 0.3318], ["Pb", "8g", 0.0184, 0.6663, 0.1773], ["Pb", "8g", 0.1129, 0.6948, 0.6457], ["O", "8g", 0.1418, 0.7043, 0.3718], ["Br", "2a", 0.25, 0.75, 0], ["Br", "8g", 0.0382, 0.1325, 0.1144], ["Br", "8g", 0.068, 0.1302, 0.5985]]}}, "values": {"formation_energy_eV_per_atom": -1.188, "energy_above_hull_meV_per_atom": 0, "cohesive_energy_eV_per_atom": 3.55, "band_gap_eV": 3.19, "gap_is_direct": false, "least_direct_gap_eV": 3.22, "density_g_per_cm3": 7.11, "volume_Å3_per_atom": 28.07, "magnetic_order": "none", "formation_energy_with_spin_orbit_eV_per_atom": -1.081, "band_gap_with_spin_orbit_eV": 2.74, "least_direct_gap_with_spin_orbit_eV": 2.74, "dimensions_of_bonding": 3, "is_polar": false, "nearest_neighbours_Å": {"Pb–O": 2.27, "Pb–Br": 2.91, "Tl–Br": 3.42}, "neighbours": {"Tl": "8 Br (4 at 3.42 and 4 at 3.45 Å) [TlBr₈ cube]", "Pb1": "1 O at 2.27 Å and 6 Br at 2.91 to 3.48 Å", "Pb2": "3 O (1 at 2.29, 1 at 2.33 and 1 at 2.38 Å) and 3 Br (1 at 3.27 and 2 at 3.44 Å) [1 more Br at 3.64 Å]", "O": "4 Pb at 2.27 to 2.38 Å", "Br1": "8 Pb (4 at 3.35 and 4 at 3.44 Å)", "Br2": "4 Pb (1 at 2.97 and 3 at 3.38 to 3.48 Å) and 1 Tl at 3.45 Å", "Br3": "3 Pb (1 at 2.91, 1 at 3.27 and 1 at 3.29 Å) and 1 Tl at 3.42 Å"}, "shortest_distances_of_other_pairs_Å": {"Pb–Pb": 3.55}, "lowest_mixture_of_other_formulas": [{"formula": "Pb3O2Br2", "space_group": "Pnma", "share_of_atoms": 0.636, "formation_energy_eV_per_atom": -1.26, "structure_is_from": "the Materials Project"}, {"formula": "TlPb2Br5", "space_group": "P2_1/c", "share_of_atoms": 0.364, "formation_energy_eV_per_atom": -1.051, "structure_is_from": "the Materials Project"}], "energy_above_that_mixture_meV_per_atom": -5}, "notes_on_the_results": {"notes": ["Through its 8 Br, Tl shares edges with 8 Pb, and corners with 12 Pb. Through its 1 O and 6 Br, Pb1 shares faces with 2 Pb, edges with 2 Tl and 6 Pb, and corners with 1 Tl and 5 Pb. Through its 3 O and 3 Br, Pb2 shares faces with 3 Pb, edges with 3 Pb, and corners with 2 Tl and 6 Pb (Pb–O/Br–Pb 106 to 170°).", "The formation energy is relative to hcp Tl, fcc Pb, O₂ molecules and solid Br₂.", "The relaxed crystal is itself among the listed phases, one from the Materials Project, and the Materials Project or the COD lists a sample in its space group.", "No moments survive from a start with parallel spins.", "The band gap is indirect, from Γ to a point near k = (0.11, 0.22, 0). At their nearest, the two edges' k-points lie 0.13 Å⁻¹ apart. The least direct gap lies at a point near k = (0.08, 0.19, 0). Here k is in the reciprocal axes of the conventional cell.", "Its band edges weren't searched for again with spin–orbit coupling, so its gap with that may be too wide."], "on_the_method": {"known_error": "On compounds with a large volume per atom in our tests, it missed measured formation enthalpies by 0.06 eV per atom and volumes by 1.7% on average. Its competing phases and elements may have used any of our builds. Put on one zero, their energies agreed within 0.13 meV per atom in nine of ten, but about one magnetic run in fifty ended in another state."}}, "run_times": {"relaxation_and_ground_state": ["The learned potential PET-MAD, first guess at the structure, which DFT may not use (44 atoms): 12 s on 4 vCPUs (AMD EPYC).", "r²SCAN+rVV10 single point, 2 runs (44 atoms, 8 k-points): 11 s and 20 s (spin-polarised) on 16 vCPUs (AMD EPYC).", "r²SCAN+rVV10 relaxation, 2 runs (44 atoms): 23 s (45 k-points, 2 steps) and 33 s (8 k-points, 8 steps) on 16 vCPUs (AMD EPYC).", "r²SCAN+rVV10 single point with band energies, 4 runs (44 atoms, 8 k-points): from 30 s (bands at 13 k-points) to 49 s (bands at 52 k-points) on 16 vCPUs (AMD EPYC), summing to 2.7 min.", "r²SCAN+rVV10+SOC single point with band energies (44 atoms, 8 k-points, bands at 11 k-points): 65 s on 16 vCPUs (AMD EPYC).", "Together these used 84 vCPU-minutes."]}}